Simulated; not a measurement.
{"material": "amorphous Mg₀.₉Ta₀.₁O₀.₇N₀.₃ on InGaAs₂", "family": "amorphous insulators on silicon, germanium and other cubic channels", "design": {"channel": "InGaAs2", "host": "Mg", "guest": "Ta", "share": 0.1, "nitrogen": 0.3}, "what": "one periodic stack of amorphous Mg₀.₉Ta₀.₁O₀.₇N₀.₃ and InGaAs₂(001), with two interfaces", "formula": "Ga24In24Mg82Ta9As40N31O70", "method": "A stack is periodic, with two abrupt interfaces on InGaAs₂(001), and has no native oxide, interlayer, hydrogen or fixed charge. Both of the channel's faces end in Ga and In. The insulator has just enough extra anions to take the electrons of the faces' cut bonds. The channel is an unstrained, ordered cell of eight atoms, and not a random alloy. The insulator was melted and quenched between the faces by the learned potential PET-MAD, with every mass set to 25 u, under restraints that keep the channel whole, its back bonds free of anions, the anions apart and the film unpolarised. Then r²SCAN relaxed it for up to about eight steps at one k-point, with the channel's inner planes held, and lined up the two sides by the potentials at their atoms. The insulator's edges are medians over 6 cells of the glass alone, which PET-MAD quenched and r²SCAN relaxed. They are from PBE0 with 1/ε∞ of exact exchange, in one snapshot of PET-MAD's zero-point and 300 K vibrations. The channel's edges are HSE06's at r²SCAN's lattice, with the valence edge raised as spin–orbit coupling raises r²SCAN's. The code is our DFT code, but for the channel's lattice and spin–orbit shift and the glass's ε∞, which are VASP's.", "check_against_measurements": {"summary": "This method failed its check, against internal photoemission from one group on 12 channels and photoemission from seven groups on silicon. Between channels, a change in the insulator's conduction edge over the channel's valence edge was 0.68 eV off (root mean square), where 0.5 was allowed and predicting no change gives 0.70. A change of insulator was 0.69 eV off for electrons, against 0.64, and 0.87 for holes, against 0.92. Without silica, both were about twice as far off as predicting no change. Against internal photoemission, the conduction edges of insulators other than silica lay 0.5 eV too low on silicon, on average, and 0.5 eV too high on germanium. Barriers for holes were 0.7 eV too high on average, and Al₂O₃'s and HfO₂'s on silicon 0.9 to 2.3 eV too high. Nine of the alloy channels weren't compared, SiGe among them. The channel's gap, which the barrier for electrons subtracts, is unchecked, as are the density, the permittivity and the bonds.", "properties": {}}, "caveats": ["The potential feels no long-range field, and it sets where the ions near the interface end up, and so the interface's dipole. Melting eight pairs again in r²SCAN moved their mean barriers by up to 0.7 eV, and the standard errors leave that out.", "A stack has a gap if r²SCAN gives it over 0.3 eV at its one k-point. The others are averaged in, and the mean is unsound if they are the majority.", "By our own rule, a cell is partly crystallised if its cations' strongest Bragg peak is over half a perfect crystal's. Glassy ones have 0.15 to 0.4 of it, and some lie between.", "The hybrid's gaps of these glasses can miss those of real films by about 2 eV either way. Silica's is 9.9 eV against a measured 8.9 (Afanas'ev and Stesmans, 2000)."], "this_stack": {"electron_barrier_ev": 1.876, "hole_barrier_ev": 1.742, "r2scan_gap_at_one_k_point_ev": 1.008}, "mean_of_all_stacks": {"electron_barrier_ev": 1.885, "hole_barrier_ev": 1.733, "percent_with_a_gap": 90.0}, "partly_crystallised": false, "strongest_bragg_peak_of_the_cations": 0.229, "mean_atom_of_the_channel_faces": {"bonds_to_insulator_anions": 2.062, "bonds_to_insulator_cations": 0.75, "bonds_along_the_face": 0.0, "share_with_under_four_bonds": 0.0}, "largest_force_left_ev_angstrom": 0.092, "quench_ps": 14.4, "structure_from_learned_potential": {"lattice_angstrom": [[11.782, 0.0, 0.0], [0.0, 11.782, 0.0], [0.0, 0.0, 34.016]], "sites_fractional": [["Ga", 0.0123, 0.0023, 0.4286], ["In", 0.2158, 0.222, 0.4453], ["Ga", 0.9933, 0.4936, 0.4182], ["In", 0.2955, 0.7635, 0.4358], ["Ga", 0.4805, 0.9945, 0.4463], ["In", 0.7783, 0.2854, 0.4269], ["Ga", 0.4779, 0.5171, 0.4316], ["In", 0.8018, 0.7981, 0.4389], ["As", 0.1215, 0.3588, 0.3869], ["As", 0.3839, 0.1329, 0.3993], ["As", 0.1238, 0.861, 0.3918], ["As", 0.3833, 0.6323, 0.3836], ["As", 0.6131, 0.3893, 0.3917], ["As", 0.8905, 0.1293, 0.3875], ["As", 0.6175, 0.8764, 0.3968], ["As", 0.8835, 0.6439, 0.3888], ["Ga", 0.0023, 0.2509, 0.3432], ["In", 0.2548, 0.0028, 0.3505], ["Ga", 0.007, 0.7544, 0.345], ["In", 0.2465, 0.4955, 0.3452], ["Ga", 0.4992, 0.2521, 0.3497], ["In", 0.7471, 0.9983, 0.3474], ["Ga", 0.5101, 0.7569, 0.3455], ["In", 0.7499, 0.5057, 0.3464], ["As", 0.1151, 0.125, 0.3031], ["As", 0.385, 0.375, 0.3031], ["As", 0.1151, 0.625, 0.3031], ["As", 0.385, 0.875, 0.3031], ["As", 0.6151, 0.125, 0.3031], ["As", 0.885, 0.375, 0.3031], ["As", 0.6151, 0.625, 0.3031], ["As", 0.885, 0.875, 0.3031], ["Ga", 0.0, 0.0, 0.2598], ["In", 0.25, 0.25, 0.2598], ["Ga", 0.0, 0.5, 0.2598], ["In", 0.25, 0.75, 0.2598], ["Ga", 0.5, 0.0, 0.2598], ["In", 0.75, 0.25, 0.2598], ["Ga", 0.5, 0.5, 0.2598], ["In", 0.75, 0.75, 0.2598], ["As", 0.1151, 0.375, 0.2165], ["As", 0.385, 0.125, 0.2165], ["As", 0.1151, 0.875, 0.2165], ["As", 0.385, 0.625, 0.2165], ["As", 0.6151, 0.375, 0.2165], ["As", 0.885, 0.125, 0.2165], ["As", 0.6151, 0.875, 0.2165], ["As", 0.885, 0.625, 0.2165], ["Ga", 0.0, 0.25, 0.1732], ["In", 0.25, 0.0, 0.1732], ["Ga", 0.0, 0.75, 0.1732], ["In", 0.25, 0.5, 0.1732], ["Ga", 0.5, 0.25, 0.1732], ["In", 0.75, 0.0, 0.1732], ["Ga", 0.5, 0.75, 0.1732], ["In", 0.75, 0.5, 0.1732], ["As", 0.1151, 0.125, 0.1299], ["As", 0.385, 0.375, 0.1299], ["As", 0.1151, 0.625, 0.1299], ["As", 0.385, 0.875, 0.1299], ["As", 0.6151, 0.125, 0.1299], ["As", 0.885, 0.375, 0.1299], ["As", 0.6151, 0.625, 0.1299], ["As", 0.885, 0.875, 0.1299], ["Ga", 0.997, 0.0034, 0.084], ["In", 0.2523, 0.2471, 0.0871], ["Ga", 0.9976, 0.5044, 0.0879], ["In", 0.2491, 0.7526, 0.083], ["Ga", 0.5058, 0.9926, 0.087], ["In", 0.7547, 0.2432, 0.0863], ["Ga", 0.4999, 0.5033, 0.088], ["In", 0.7538, 0.7498, 0.0833], ["As", 0.1124, 0.3761, 0.0463], ["As", 0.3898, 0.1157, 0.0444], ["As", 0.1143, 0.8842, 0.0373], ["As", 0.3901, 0.6178, 0.0409], ["As", 0.6153, 0.3788, 0.0476], ["As", 0.8734, 0.1151, 0.0386], ["As", 0.616, 0.8754, 0.0367], ["As", 0.8969, 0.628, 0.0395], ["Ga", 0.9801, 0.2676, 0.004], ["In", 0.2798, 0.9808, 0.9956], ["Ga", 0.031, 0.7369, 0.9912], ["In", 0.2212, 0.5202, 0.0027], ["Ga", 0.4998, 0.2521, 0.0061], ["In", 0.691, 0.0344, 0.9862], ["Ga", 0.4908, 0.7491, 0.9944], ["In", 0.7813, 0.4664, 0.0067], ["N", 0.1597, 0.6632, 0.9719], ["Mg", 0.2348, 0.9927, 0.8937], ["N", 0.7489, 0.635, 0.8893], ["Mg", 0.5554, 0.32, 0.4835], ["O", 0.9606, 0.3192, 0.7553], ["O", 0.4327, 0.5024, 0.7648], ["N", 0.3809, 0.8872, 0.4701], ["Mg", 0.699, 0.8226, 0.5366], ["N", 0.1823, 0.3172, 0.4956], ["Mg", 0.5421, 0.7088, 0.5929], ["Ta", 0.171, 0.7913, 0.557], ["Mg", 0.3575, 0.409, 0.9156], ["N", 0.2008, 0.0136, 0.7495], ["N", 0.4084, 0.8311, 0.8079], ["O", 0.3122, 0.6957, 0.5773], ["Mg", 0.4583, 0.9817, 0.8407], ["Mg", 0.4342, 0.9132, 0.5396], ["N", 0.9123, 0.616, 0.6036], ["N", 0.5407, 0.0213, 0.5757], ["O", 0.1483, 0.0307, 0.6425], ["Ta", 0.3659, 0.2265, 0.8367], ["Mg", 0.9988, 0.5079, 0.566], ["N", 0.5918, 0.9897, 0.4902], ["O", 0.7816, 0.7811, 0.7162], ["O", 0.3109, 0.6013, 0.8174], ["Mg", 0.8938, 0.0885, 0.8469], ["O", 0.6915, 0.2082, 0.4746], ["O", 0.5642, 0.547, 0.5941], ["O", 0.7372, 0.2309, 0.7606], ["Mg", 0.6577, 0.9256, 0.6087], ["Mg", 0.5433, 0.7866, 0.478], ["O", 0.4211, 0.626, 0.6674], ["Mg", 0.8918, 0.1665, 0.7532], ["O", 0.5871, 0.8978, 0.8677], ["Mg", 0.3983, 0.6356, 0.5252], ["Mg", 0.4862, 0.4738, 0.6408], ["O", 0.1786, 0.4357, 0.728], ["Mg", 0.8228, 0.299, 0.8604], ["O", 0.8068, 0.3374, 0.6888], ["Mg", 0.7001, 0.7746, 0.6649], ["Mg", 0.1718, 0.1397, 0.7941], ["Ta", 0.6017, 0.5928, 0.9097], ["O", 0.6976, 0.7345, 0.8085], ["Ta", 0.596, 0.1128, 0.534], ["Mg", 0.6699, 0.2508, 0.6163], ["Ta", 0.04, 0.9742, 0.7531], ["Mg", 0.4128, 0.1607, 0.5952], ["O", 0.5156, 0.051, 0.7898], ["Mg", 0.8923, 0.8796, 0.6924], ["N", 0.2654, 0.9247, 0.5524], ["Mg", 0.5886, 0.3607, 0.9468], ["O", 0.8494, 0.9362, 0.8703], ["N", 0.1706, 0.5915, 0.6399], ["Mg", 0.3005, 0.6986, 0.6352], ["Mg", 0.9171, 0.6703, 0.9052], ["N", 0.983, 0.5068, 0.9016], ["Mg", 0.5198, 0.4108, 0.5623], ["Mg", 0.5005, 0.8972, 0.7625], ["O", 0.4828, 0.1668, 0.8748], ["Mg", 0.2208, 0.9571, 0.4934], ["O", 0.322, 0.2343, 0.7808], ["Mg", 0.2474, 0.2461, 0.9607], ["Mg", 0.6537, 0.2526, 0.7086], ["Mg", 0.0192, 0.3858, 0.4863], ["Mg", 0.8079, 0.0713, 0.6648], ["O", 0.7336, 0.1547, 0.8467], ["O", 0.0584, 0.8369, 0.5922], ["Mg", 0.2932, 0.7398, 0.9363], ["N", 0.9416, 0.0418, 0.7102], ["O", 0.6998, 0.7628, 0.592], ["N", 0.8836, 0.3553, 0.9702], ["Mg", 0.8997, 0.3227, 0.6375], ["O", 0.2051, 0.414, 0.9446], ["Mg", 0.227, 0.5333, 0.579], ["Mg", 0.7406, 0.5555, 0.6063], ["O", 0.6425, 0.2115, 0.9763], ["Mg", 0.2979, 0.744, 0.8525], ["Mg", 0.0344, 0.1307, 0.6632], ["O", 0.7735, 0.3841, 0.6037], ["O", 0.9387, 0.7773, 0.9485], ["O", 0.2674, 0.8328, 0.6691], ["Mg", 0.0213, 0.8846, 0.8562], ["N", 0.2499, 0.2089, 0.5804], ["Mg", 0.268, 0.524, 0.6863], ["Mg", 0.0964, 0.2669, 0.5504], ["O", 0.289, 0.0816, 0.9424], ["Mg", 0.3185, 0.2956, 0.535], ["Mg", 0.7816, 0.3437, 0.5451], ["N", 0.021, 0.0803, 0.5413], ["Mg", 0.1771, 0.0563, 0.5828], ["O", 0.254, 0.6226, 0.8942], ["O", 0.0902, 0.5495, 0.81], ["O", 0.7195, 0.3279, 0.9041], ["Ta", 0.0131, 0.6202, 0.6491], ["O", 0.9484, 0.7257, 0.8494], ["Mg", 0.2862, 0.005, 0.6774], ["Mg", 0.9094, 0.9225, 0.9263], ["Ta", 0.0328, 0.3925, 0.7114], ["Mg", 0.5872, 0.3001, 0.8696], ["N", 0.9948, 0.067, 0.7979], ["O", 0.1184, 0.4075, 0.585], ["O", 0.513, 0.3071, 0.6125], ["O", 0.8172, 0.4377, 0.8277], ["N", 0.0587, 0.3015, 0.6669], ["Mg", 0.4015, 0.1034, 0.7486], ["Mg", 0.202, 0.3228, 0.6259], ["Mg", 0.4386, 0.7981, 0.6889], ["O", 0.658, 0.1371, 0.6633], ["O", 0.9484, 0.2216, 0.8857], ["O", 0.0625, 0.9766, 0.903], ["O", 0.5203, 0.3095, 0.8153], ["Mg", 0.2105, 0.5155, 0.8514], ["O", 0.3938, 0.1115, 0.6516], ["O", 0.0797, 0.2182, 0.9617], ["N", 0.3058, 0.3633, 0.8579], ["Mg", 0.27, 0.469, 0.4842], ["Mg", 0.6604, 0.5763, 0.4968], ["O", 0.8971, 0.1554, 0.6274], ["O", 0.3764, 0.8463, 0.9742], ["N", 0.953, 0.5311, 0.6951], ["Mg", 0.8174, 0.4662, 0.9213], ["O", 0.895, 0.3987, 0.4472], ["N", 0.4233, 0.2904, 0.9591], ["N", 0.2789, 0.0814, 0.8406], ["Mg", 0.5514, 0.765, 0.8349], ["Mg", 0.6854, 0.7058, 0.7533], ["N", 0.8873, 0.9534, 0.4631], ["O", 0.8252, 0.0618, 0.9399], ["Mg", 0.8754, 0.7968, 0.5977], ["O", 0.1162, 0.624, 0.546], ["Mg", 0.7379, 0.0508, 0.4638], ["Mg", 0.7088, 0.5736, 0.8278], ["O", 0.5191, 0.4408, 0.9007], ["O", 0.3342, 0.3951, 0.6567], ["O", 0.7177, 0.7315, 0.4888], ["Mg", 0.7884, 0.2273, 0.9447], ["Mg", 0.9565, 0.5276, 0.8428], ["O", 0.4351, 0.9622, 0.7143], ["O", 0.7298, 0.1823, 0.561], ["O", 0.5557, 0.8569, 0.6502], ["Mg", 0.2606, 0.9242, 0.8013], ["O", 0.0754, 0.5294, 0.4626], ["Mg", 0.451, 0.3407, 0.7585], ["Ta", 0.9629, 0.9454, 0.5178], ["O", 0.3398, 0.8597, 0.8948], ["Ta", 0.7345, 0.4853, 0.6958], ["Mg", 0.5033, 0.5672, 0.717], ["Mg", 0.496, 0.8705, 0.9195], ["O", 0.3586, 0.4714, 0.542], ["Mg", 0.3854, 0.6847, 0.7735], ["Mg", 0.4384, 0.4905, 0.8262], ["Mg", 0.4357, 0.2675, 0.6679], ["N", 0.4853, 0.2285, 0.5297], ["O", 0.7166, 0.6105, 0.6609], ["N", 0.5263, 0.7053, 0.9408], ["Mg", 0.1595, 0.7644, 0.7132], ["N", 0.0111, 0.768, 0.6739], ["O", 0.5185, 0.7644, 0.5371], ["Mg", 0.1094, 0.6617, 0.4907], ["N", 0.5838, 0.4271, 0.6921], ["O", 0.5234, 0.7324, 0.737], ["O", 0.6761, 0.505, 0.9537], ["Mg", 0.0663, 0.7174, 0.806], ["O", 0.2764, 0.6447, 0.4833], ["N", 0.8367, 0.9206, 0.5525], ["Mg", 0.6906, 0.0183, 0.888], ["O", 0.548, 0.6009, 0.8509], ["O", 0.4901, 0.2218, 0.7216], ["O", 0.798, 0.9119, 0.6444], ["O", 0.9414, 0.3728, 0.5354], ["Mg", 0.8728, 0.0927, 0.5751], ["N", 0.0887, 0.8311, 0.5071], ["O", 0.5203, 0.6181, 0.4715], ["Mg", 0.0276, 0.3549, 0.9276], ["Mg", 0.9154, 0.6814, 0.7267], ["Mg", 0.0144, 0.1199, 0.9233], ["Mg", 0.1153, 0.873, 0.6437], ["Mg", 0.7891, 0.7902, 0.851], ["Mg", 0.4552, 0.1316, 0.9318], ["Mg", 0.5255, 0.0286, 0.67], ["N", 0.7441, 0.5392, 0.7493], ["Mg", 0.2213, 0.5336, 0.7714], ["O", 0.5774, 0.0124, 0.9364], ["Mg", 0.132, 0.5616, 0.926], ["O", 0.4159, 0.4027, 0.4606], ["O", 0.1611, 0.8293, 0.8329], ["O", 0.6482, 0.4273, 0.5195], ["O", 0.1367, 0.0588, 0.4564], ["Mg", 0.6312, 0.1681, 0.7991], ["O", 0.2625, 0.6547, 0.7343], ["N", 0.0246, 0.8078, 0.7553], ["Mg", 0.8097, 0.3867, 0.7722]]}, "structure_after_r2scan": {"lattice_angstrom": [[11.782, 0.0, 0.0], [0.0, 11.782, 0.0], [0.0, 0.0, 34.016]], "sites_fractional": [["Ga", 0.0071, 0.0002, 0.4297], ["In", 0.2121, 0.2177, 0.446], ["Ga", 0.992, 0.4883, 0.4185], ["In", 0.2888, 0.7605, 0.4365], ["Ga", 0.4795, 0.9868, 0.4466], ["In", 0.7727, 0.2834, 0.4276], ["Ga", 0.4718, 0.5106, 0.4321], ["In", 0.7964, 0.7955, 0.4405], ["As", 0.1214, 0.3558, 0.3869], ["As", 0.3831, 0.1299, 0.4005], ["As", 0.1195, 0.8601, 0.3921], ["As", 0.3813, 0.6314, 0.3843], ["As", 0.6102, 0.3883, 0.3913], ["As", 0.8896, 0.1299, 0.3882], ["As", 0.6165, 0.8735, 0.3964], ["As", 0.884, 0.6427, 0.3901], ["Ga", 0.0008, 0.2497, 0.3433], ["In", 0.2538, 0.0017, 0.3513], ["Ga", 0.0047, 0.7527, 0.3451], ["In", 0.2458, 0.4948, 0.3457], ["Ga", 0.4972, 0.2498, 0.3502], ["In", 0.7472, 0.9986, 0.3482], ["Ga", 0.5086, 0.7547, 0.3461], ["In", 0.7503, 0.5063, 0.3473], ["As", 0.1151, 0.125, 0.3031], ["As", 0.385, 0.375, 0.3031], ["As", 0.1151, 0.625, 0.3031], ["As", 0.385, 0.875, 0.3031], ["As", 0.6151, 0.125, 0.3031], ["As", 0.885, 0.375, 0.3031], ["As", 0.6151, 0.625, 0.3031], ["As", 0.885, 0.875, 0.3031], ["Ga", 0.0, 0.0, 0.2598], ["In", 0.25, 0.25, 0.2598], ["Ga", 0.0, 0.5, 0.2598], ["In", 0.25, 0.75, 0.2598], ["Ga", 0.5, 0.0, 0.2598], ["In", 0.75, 0.25, 0.2598], ["Ga", 0.5, 0.5, 0.2598], ["In", 0.75, 0.75, 0.2598], ["As", 0.1151, 0.375, 0.2165], ["As", 0.385, 0.125, 0.2165], ["As", 0.1151, 0.875, 0.2165], ["As", 0.385, 0.625, 0.2165], ["As", 0.6151, 0.375, 0.2165], ["As", 0.885, 0.125, 0.2165], ["As", 0.6151, 0.875, 0.2165], ["As", 0.885, 0.625, 0.2165], ["Ga", 0.0, 0.25, 0.1732], ["In", 0.25, 0.0, 0.1732], ["Ga", 0.0, 0.75, 0.1732], ["In", 0.25, 0.5, 0.1732], ["Ga", 0.5, 0.25, 0.1732], ["In", 0.75, 0.0, 0.1732], ["Ga", 0.5, 0.75, 0.1732], ["In", 0.75, 0.5, 0.1732], ["As", 0.1151, 0.125, 0.1299], ["As", 0.385, 0.375, 0.1299], ["As", 0.1151, 0.625, 0.1299], ["As", 0.385, 0.875, 0.1299], ["As", 0.6151, 0.125, 0.1299], ["As", 0.885, 0.375, 0.1299], ["As", 0.6151, 0.625, 0.1299], ["As", 0.885, 0.875, 0.1299], ["Ga", 0.9952, 0.0041, 0.0843], ["In", 0.2512, 0.2476, 0.0873], ["Ga", 0.9969, 0.5039, 0.0879], ["In", 0.2476, 0.7529, 0.083], ["Ga", 0.5061, 0.9915, 0.087], ["In", 0.7531, 0.2442, 0.0866], ["Ga", 0.4984, 0.5038, 0.0882], ["In", 0.752, 0.7507, 0.0835], ["As", 0.1081, 0.3725, 0.0465], ["As", 0.3858, 0.1126, 0.0454], ["As", 0.1093, 0.8823, 0.0378], ["As", 0.3858, 0.6158, 0.0412], ["As", 0.6107, 0.3771, 0.0481], ["As", 0.8688, 0.1131, 0.0393], ["As", 0.6125, 0.8725, 0.0368], ["As", 0.8934, 0.6265, 0.0402], ["Ga", 0.973, 0.2665, 0.0046], ["In", 0.2746, 0.9782, 0.9965], ["Ga", 0.0255, 0.7335, 0.992], ["In", 0.2168, 0.5167, 0.0034], ["Ga", 0.4932, 0.2493, 0.0074], ["In", 0.6854, 0.0328, 0.9871], ["Ga", 0.4843, 0.7469, 0.9949], ["In", 0.7745, 0.4659, 0.0071], ["N", 0.1544, 0.6605, 0.9733], ["Mg", 0.2212, 0.9903, 0.8954], ["N", 0.7384, 0.6289, 0.8899], ["Mg", 0.5474, 0.3137, 0.484], ["O", 0.9497, 0.3112, 0.7567], ["O", 0.4224, 0.4959, 0.7663], ["N", 0.3772, 0.882, 0.4709], ["Mg", 0.6901, 0.817, 0.5378], ["N", 0.174, 0.3096, 0.4965], ["Mg", 0.5316, 0.6956, 0.5915], ["Ta", 0.1642, 0.7829, 0.5573], ["Mg", 0.3463, 0.4056, 0.9169], ["N", 0.1871, 0.009, 0.7517], ["N", 0.3931, 0.8232, 0.8092], ["O", 0.3052, 0.6879, 0.5778], ["Mg", 0.4394, 0.9732, 0.842], ["Mg", 0.4238, 0.9044, 0.5404], ["N", 0.9018, 0.6086, 0.604], ["N", 0.5285, 0.0129, 0.576], ["O", 0.1371, 0.022, 0.6438], ["Ta", 0.3538, 0.2202, 0.8388], ["Mg", 0.9899, 0.5008, 0.5664], ["N", 0.5884, 0.9856, 0.491], ["O", 0.7703, 0.774, 0.7168], ["O", 0.2962, 0.5931, 0.8184], ["Mg", 0.8815, 0.0824, 0.8497], ["O", 0.6878, 0.2069, 0.4751], ["O", 0.5565, 0.5357, 0.5949], ["O", 0.725, 0.225, 0.7624], ["Mg", 0.6417, 0.9198, 0.6111], ["Mg", 0.5355, 0.7776, 0.4788], ["O", 0.4121, 0.6199, 0.6681], ["Mg", 0.8791, 0.1587, 0.7551], ["O", 0.5695, 0.8923, 0.8688], ["Mg", 0.3902, 0.6256, 0.5246], ["Mg", 0.4769, 0.4661, 0.6416], ["O", 0.1677, 0.4268, 0.7293], ["Mg", 0.8097, 0.2929, 0.8616], ["O", 0.7954, 0.3305, 0.6898], ["Mg", 0.6897, 0.7675, 0.6653], ["Mg", 0.158, 0.1343, 0.7959], ["Ta", 0.591, 0.5887, 0.9105], ["O", 0.6837, 0.73, 0.8095], ["Ta", 0.5863, 0.1058, 0.5351], ["Mg", 0.661, 0.2426, 0.6176], ["Ta", 0.0267, 0.9672, 0.7549], ["Mg", 0.4023, 0.1515, 0.5971], ["O", 0.5012, 0.0449, 0.7921], ["Mg", 0.8831, 0.8711, 0.6932], ["N", 0.2562, 0.9166, 0.5531], ["Mg", 0.5788, 0.3578, 0.9482], ["O", 0.8314, 0.9307, 0.8729], ["N", 0.1605, 0.5844, 0.6403], ["Mg", 0.291, 0.6911, 0.6361], ["Mg", 0.9066, 0.6658, 0.9062], ["N", 0.9738, 0.5031, 0.9027], ["Mg", 0.5109, 0.4001, 0.5628], ["Mg", 0.4854, 0.8907, 0.7645], ["O", 0.4715, 0.1639, 0.8771], ["Mg", 0.2146, 0.9512, 0.4937], ["O", 0.3093, 0.229, 0.7828], ["Mg", 0.2381, 0.242, 0.9623], ["Mg", 0.6423, 0.2464, 0.7103], ["Mg", 0.0119, 0.3781, 0.4867], ["Mg", 0.7974, 0.0631, 0.6662], ["O", 0.7206, 0.1492, 0.8483], ["O", 0.0521, 0.8282, 0.5925], ["Mg", 0.2859, 0.7347, 0.9376], ["N", 0.9288, 0.0345, 0.7119], ["O", 0.6848, 0.7589, 0.5939], ["N", 0.8752, 0.3537, 0.9711], ["Mg", 0.8899, 0.3136, 0.6388], ["O", 0.1957, 0.4104, 0.9463], ["Mg", 0.2182, 0.525, 0.5795], ["Mg", 0.7322, 0.545, 0.6072], ["O", 0.6345, 0.2079, 0.9775], ["Mg", 0.2847, 0.738, 0.8536], ["Mg", 0.0237, 0.122, 0.6649], ["O", 0.7648, 0.3743, 0.6048], ["O", 0.9319, 0.7719, 0.9495], ["O", 0.2574, 0.825, 0.6702], ["Mg", 0.0083, 0.8806, 0.8568], ["N", 0.2405, 0.2011, 0.5814], ["Mg", 0.2549, 0.5155, 0.6869], ["Mg", 0.0879, 0.2585, 0.5511], ["O", 0.2809, 0.0781, 0.9438], ["Mg", 0.3099, 0.2878, 0.5357], ["Mg", 0.7728, 0.3346, 0.5457], ["N", 0.013, 0.0733, 0.5424], ["Mg", 0.1676, 0.0482, 0.5837], ["O", 0.2446, 0.6159, 0.8956], ["O", 0.075, 0.544, 0.8109], ["O", 0.7081, 0.324, 0.9055], ["Ta", 0.0035, 0.6123, 0.6493], ["O", 0.9348, 0.7218, 0.8504], ["Mg", 0.2752, 0.9973, 0.6786], ["Mg", 0.8975, 0.9169, 0.9277], ["Ta", 0.0222, 0.3839, 0.7127], ["Mg", 0.5742, 0.2973, 0.871], ["N", 0.9796, 0.0577, 0.8003], ["O", 0.1082, 0.3999, 0.5862], ["O", 0.5045, 0.2978, 0.6141], ["O", 0.805, 0.4318, 0.8291], ["N", 0.0488, 0.2926, 0.6686], ["Mg", 0.386, 0.0975, 0.7507], ["Mg", 0.1918, 0.3144, 0.6267], ["Mg", 0.428, 0.7927, 0.6904], ["O", 0.6475, 0.1301, 0.6653], ["O", 0.9354, 0.2181, 0.8878], ["O", 0.0481, 0.974, 0.9037], ["O", 0.5082, 0.3037, 0.8166], ["Mg", 0.196, 0.5089, 0.8529], ["O", 0.3835, 0.1042, 0.6536], ["O", 0.0709, 0.2146, 0.9628], ["N", 0.293, 0.357, 0.8597], ["Mg", 0.2577, 0.463, 0.4834], ["Mg", 0.6549, 0.5685, 0.497], ["O", 0.8865, 0.1465, 0.6286], ["O", 0.3714, 0.8446, 0.9751], ["N", 0.9453, 0.523, 0.6956], ["Mg", 0.8069, 0.4624, 0.9219], ["O", 0.8918, 0.3955, 0.4467], ["N", 0.4138, 0.2877, 0.9609], ["N", 0.2677, 0.075, 0.8421], ["Mg", 0.5373, 0.7596, 0.8358], ["Mg", 0.6737, 0.7005, 0.7541], ["N", 0.8823, 0.9508, 0.464], ["O", 0.8248, 0.0609, 0.9436], ["Mg", 0.8644, 0.79, 0.5987], ["O", 0.1091, 0.6158, 0.5459], ["Mg", 0.7348, 0.0494, 0.4658], ["Mg", 0.6965, 0.5682, 0.8283], ["O", 0.5079, 0.4369, 0.9023], ["O", 0.324, 0.3881, 0.6577], ["O", 0.71, 0.7255, 0.4896], ["Mg", 0.7796, 0.2254, 0.946], ["Mg", 0.9436, 0.5224, 0.8442], ["O", 0.4196, 0.956, 0.7169], ["O", 0.7207, 0.1722, 0.5622], ["O", 0.5476, 0.8583, 0.6549], ["Mg", 0.246, 0.9166, 0.8022], ["O", 0.0763, 0.5195, 0.463], ["Mg", 0.4373, 0.3335, 0.7603], ["Ta", 0.957, 0.9386, 0.5189], ["O", 0.3258, 0.8558, 0.8963], ["Ta", 0.723, 0.4778, 0.6971], ["Mg", 0.4897, 0.5607, 0.7182], ["Mg", 0.4831, 0.8681, 0.9212], ["O", 0.3495, 0.4633, 0.5424], ["Mg", 0.3722, 0.6768, 0.7747], ["Mg", 0.4249, 0.4849, 0.8271], ["Mg", 0.4249, 0.2603, 0.6693], ["N", 0.4774, 0.2226, 0.5302], ["O", 0.707, 0.6018, 0.6618], ["N", 0.5151, 0.7008, 0.9413], ["Mg", 0.1463, 0.7567, 0.7141], ["N", 0.0014, 0.7595, 0.6743], ["O", 0.5097, 0.7566, 0.5373], ["Mg", 0.1013, 0.6555, 0.4906], ["N", 0.5724, 0.4206, 0.6939], ["O", 0.5105, 0.7256, 0.7387], ["O", 0.6661, 0.5017, 0.9547], ["Mg", 0.0517, 0.712, 0.8065], ["O", 0.2691, 0.6413, 0.4835], ["N", 0.8304, 0.9106, 0.5529], ["Mg", 0.6724, 0.0135, 0.887], ["O", 0.5354, 0.5955, 0.852], ["O", 0.4784, 0.2136, 0.7235], ["O", 0.7885, 0.9052, 0.6451], ["O", 0.9317, 0.3669, 0.5355], ["Mg", 0.8641, 0.0821, 0.5764], ["N", 0.0823, 0.8242, 0.5071], ["O", 0.513, 0.6098, 0.4727], ["Mg", 0.0178, 0.3499, 0.9278], ["Mg", 0.9028, 0.6718, 0.7273], ["Mg", 0.9964, 0.1145, 0.9267], ["Mg", 0.1059, 0.8641, 0.6443], ["Mg", 0.7755, 0.7836, 0.8524], ["Mg", 0.4466, 0.1279, 0.9338], ["Mg", 0.5147, 0.0237, 0.6742], ["N", 0.7358, 0.5338, 0.7504], ["Mg", 0.2057, 0.5274, 0.7725], ["O", 0.5708, 0.0086, 0.9378], ["Mg", 0.1218, 0.5579, 0.9278], ["O", 0.4067, 0.3963, 0.4602], ["O", 0.1469, 0.8226, 0.8339], ["O", 0.6406, 0.4206, 0.5204], ["O", 0.1331, 0.0551, 0.4568], ["Mg", 0.6174, 0.1625, 0.8006], ["O", 0.2495, 0.6474, 0.7353], ["N", 0.0113, 0.8011, 0.7558], ["Mg", 0.7992, 0.3808, 0.7736]]}, "definitions": "The barrier for holes is the channel's valence edge less the insulator's, and that for electrons is the insulator's conduction edge less the channel's. By our own rule, the glass's valence edge passes over one filled level for every 20 anions, which in oxides usually puts it 0.2 to 0.7 eV under the highest, and with nitrogen can put it further. Its conduction edge passes over up to as many empty levels that are spread over fewer than ten atoms.", "run_times": ["r²SCAN and HSE06 on the channel's crystal in our DFT code (8 atoms): 279 s on 16 vCPUs (AMD EPYC).", "melt, quench and vibrations of the glass with PET-MAD, 6 runs (140 atoms): 1,659 to 4,506 s each on 4 vCPUs (AMD EPYC, Intel Xeon).", "r²SCAN relaxation of the glass in our DFT code, 6 runs (140 atoms): 149 to 463 s each on 16 vCPUs (AMD EPYC, Intel Xeon).", "levels of the glass in our DFT code, once with HSE06 and twice with dielectric-dependent PBE0, 6 runs (140 atoms): 396 to 1,969 s each on 16 vCPUs (AMD EPYC, Intel Xeon).", "melt and quench of the insulator on the channel with PET-MAD, 10 runs (280 atoms): 936 to 1,945 s each on 16 vCPUs (AMD EPYC, Intel Xeon).", "r²SCAN relaxation of the stack in our DFT code, 10 runs (280 atoms): 390 to 1,287 s each on 16 vCPUs (AMD EPYC, Intel Xeon)."]}